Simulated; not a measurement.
{"formula": "Y6In2C", "space_group": "Fm-3m", "property": "optical response and colour of a metal", "method": {"name": "r²SCAN", "program": "dft", "known_error": "In our tests on 21 metals, its reflectance near 633 nm missed the measured one by 4 percentage points in the median, but by 19 to 28 in copper, TiN and AuAl₂, and in an earlier test by 38 in VN."}, "notes": ["The spectrum is that of independent particles, without local fields or spin–orbit coupling. The free electrons' damping isn't calculated, but taken as 0.1 eV. The transitions between bands are smeared by 0.1 eV, and their lifetimes, which would smooth peaks and dips, are left out.", "A reflectance is a flat surface's at normal incidence, and the colour is that of its mirror reflection in daylight. They and ε are means over polarisations. The film is free-standing and has that mean ε, and the sunlight is AM1.5G. The sphere is far smaller than the wavelength, and a value for a range is a mean over photon energy. The dip is the lowest clear local minimum from 390 to 750 nm, and its place is only rough.", "These are the figures of the magnetic order that is given, and can change much with that order. The plasma energy and colour can be far off if the moments are false.", "The lowest plasmon is taken as the first energy at which ε₁ rises through zero with an ε₂ under 2, or under 5 if that zero is sharp. The strongest peak of energy loss can lie far higher. Over 8 eV ε₁ often grazes zero, so the plasmon can be many eV wide, and another zero could have counted. Its energy hasn't been tested against measurement."], "caution": "The crystal's structure or ground state is in some doubt; see the notes after the results.", "values": {"unscreened_plasma_energy_of_free_electrons_eV": 2.15, "lowest_plasmon_eV": 12.9, "interband_onset_eV": null, "reflectance_percent": {"450 nm": 45, "550 nm": 42, "633 nm": 52, "650 nm": 52}, "permittivity_at_633_nm": {"ε1": -0.99, "ε2": 17}, "dip_in_reflectance": {"wavelength_nm": 540, "reflectance_percent": 42}, "interband_ε2": {"0.5 eV": 31, "0.75 eV": 44, "1 eV": 17, "1.25 eV": 24, "1.5 eV": 22, "2 eV": 16, "3 eV": 10, "5 eV": 8.8}, "plasmonic_quality_−ε1/ε2_at_633_nm": 0.06, "colour_CIELAB": {"L*": 73, "a*": 8, "b*": 1, "C*": 8}, "sunlight_absorbed_by_an_opaque_piece_percent": 50, "daylight_through_a_10_nm_film_percent": 35, "absorption_of_a_small_sphere_in_water_um2_per_um3": {"400 to 700 nm": 19, "700 to 1350 nm": 5.6}, "mean_interband_ε2_from_800_to_2500_nm": 28}, "structure": {"cell": {"a": 9.813}, "sites": [["Y", "24e", 0.2448, 0, 0], ["In", "8c", 0.25, 0.25, 0.25], ["C", "4a", 0, 0, 0]], "relaxed_in": "r²SCAN", "starting_structure": "a calculated one from the Alexandria database"}, "ground_state": {"method": "r²SCAN", "program": "dft", "energy_above_hull_meV_per_atom": 16, "magnetic_order": "ferromagnetic", "kind_of_order_is_decided_in_this_method": false}, "notes_on_the_results": {"notes": ["The mean ε₁ first rises through zero at 0.30 eV, but with an ε₂ of 29 that is too damped to count as a plasmon. The lowest zero that is sharp, or has little loss, is the plasmon at 12.90 eV.", "Up to 8 eV, the mean ε₂ of the transitions between bands has local peaks of 45 at 0.7 eV, 25 at 1.3 eV and 11 at 4.4 eV. It is already over 1 at 0.3 eV, the lowest energy that is looked at, so no onset is given. A clear window, in which it stays under 1 just above the plasmon, is looked for only where the plasmon lies under 5 eV.", "Between 0.5 and 5 eV, a small sphere of it in water absorbs with its most prominent peak at 3.92 eV, where its cross-section for each volume is 43 μm² per μm³ and ε is 0.51 + 7.6i. By 5 eV that cross-section has risen further, to 61. The sphere's plasmon needs ε₁ near −3.5 and a small ε₂.", "The remaining notes are on the crystal's structure and ground state.", "DFT often gives a metal weak moments that the real one lacks, so this one's may not be real."]}, "run_times": {"this_property": ["r²SCAN single point with independent-particle optics (9 atoms, 7×7×7 k-mesh, 145 bands, k·p interpolation between the k-points, spin-polarised): 90 s on 4 vCPUs (AMD EPYC)."]}}